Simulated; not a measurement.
{"formula": "CrCoNi2", "space_group": "I-4m2", "property": "magnetic ordering temperature, exchange couplings and magnons", "method": {"name": "r²SCAN linear response, with a classical Monte Carlo", "program": "The DFT code and UppASD 6.0.2"}, "notes": ["The spins are turned slightly, with all the electrons free to relax, and the energy is mapped on E = −Σ J e·e over pairs of unit vectors, so a positive J favours parallel spins.", "The model leaves out anisotropy, which can hold a collinear order against a small gain.", "The Curie–Weiss temperature is much rougher than an ordering temperature, and can have the wrong sign where couplings compete.", "A coupling's neighbours are the number of such pairs that an atom of its first site has, on average.", "An element's sites are numbered as they come in the structure.", "The remaining notes are on the crystal's structure and ground state.", "r²SCAN puts the magnetic metals Cr, Fe and Co too low in energy beside many of their compounds, so one that has been made can seem unstable, most of all where that element is among its competing phases.", "r²SCAN can give a metal moments that are too large, or that the real one lacks, and can choose the wrong order."], "caution": "Some of these results are doubtful; see the notes after them.", "values": {"curie_temperature_K": null, "mean_field_temperature_K": null, "curie_weiss_temperature_K": -818, "model_keeps_the_order": false, "magnon_bandwidth_meV": null, "mean_spins_with_what_they_induce_μB": {"Cr": 2.56, "Co": 1.94}, "chief_couplings": [{"pair": "Cr–Co", "distance_Å": 2.51, "neighbours": 4, "spins": "opposed", "J_meV": -41.8}, {"pair": "Cr–Cr", "distance_Å": 3.5, "neighbours": 4, "spins": "parallel", "J_meV": -6.9}, {"pair": "Cr–Cr", "distance_Å": 4.36, "neighbours": 8, "spins": "parallel", "J_meV": -12.1}, {"pair": "Cr–Cr", "distance_Å": 4.96, "neighbours": 4, "spins": "parallel", "J_meV": 21.1}, {"pair": "Cr–Cr", "distance_Å": 6.6, "neighbours": 16, "spins": "parallel", "J_meV": -2.7}, {"pair": "Co–Co", "distance_Å": 3.5, "neighbours": 4, "spins": "parallel", "J_meV": 1.3}, {"pair": "Co–Co", "distance_Å": 4.36, "neighbours": 8, "spins": "parallel", "J_meV": 3.3}, {"pair": "Co–Co", "distance_Å": 4.96, "neighbours": 4, "spins": "parallel", "J_meV": -5.2}]}, "structure": {"cell": {"a": 3.505, "c": 7.169}, "sites": [["Cr", "2a", 0, 0, 0], ["Co", "2c", 0, 0.5, 0.25], ["Ni", "2b", 0, 0, 0.5], ["Ni", "2d", 0, 0.5, 0.75]], "relaxed_in": "r²SCAN", "starting_structure": "a calculated one from the Alexandria database"}, "ground_state": {"method": "r²SCAN", "program": "dft", "energy_above_hull_meV_per_atom": 110, "magnetic_order": "ferrimagnetic"}, "notes_on_the_results": {"notes": ["In this calculation it is a metal. The moments on Ni1 (0.21 μB) and Ni2 (0.21 μB) count as induced, and not as spins. Induced moments are by Hirshfeld's partitioning.", "All of one atom's couplings add up to: Cr +138, Co +232 meV. In such a sum each counts as positive where it favours this order. The model fades them out between 12 and 24 Å, and each sum is of the faded ones, though the chief couplings are given whole. In the model, parallel spins lie 196 meV per spin above this order, with the structure held.", "Cooled in UppASD, the model ends in a spiral or canted state, 3.9 meV per spin below this order. That gain is 4.1% of the cooled state's energy. In that state the Cr–Co pairs at 2.51 Å that are opposed in this order have a mean cosine of −0.75, and the Cr–Cr pairs at 4.36 Å that are parallel in this order have a mean cosine of +0.14.", "In a classical Monte Carlo (UppASD) the cooled state orders at 533 K, against 781 K in mean field. Since that state isn't the collinear order that was calculated, neither of its temperatures is given as a value. Couplings from small turns may not hold so far from the calculated order, so they suggest only that turning some spins would lower it. In a ferrimagnet the Curie–Weiss temperature describes only the susceptibility far above the transition, and says little about the transition itself.", "The response is on a k-mesh of 2,025 points, with a smearing of 0.1 eV.", "A metal's distant couplings converge slowly. In our test on 142 metals of up to 16 atoms, by the force theorem, a k-mesh 1.5 times as fine, with the couplings faded out by 36 Å, changed the mean-field temperature by a median 1%. It changed those stiffnesses and magnon speeds that we would give as values by a median 3%, and one in ten by over 14%, and it reversed the order's stability against small turns in 9 of the metals."]}, "run_times": {"this_property": ["r²SCAN single point (4 atoms, 400 k-points, spin-polarised, light settings): 8 s on 4 vCPUs (AMD EPYC).", "r²SCAN single point with exchange couplings (4 atoms, 2,025 k-points, spin-polarised): 9.9 min on 4 vCPUs (Intel Xeon).", "UppASD, classical Heisenberg Monte Carlo temperature scan with the model's ground state (2 spins and 2,658 couplings per cell, supercells of some thousands of spins): 14 min on 4 vCPUs (AMD EPYC).", "Together these used 95 vCPU-minutes."]}}